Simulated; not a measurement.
{"material": "amorphous SiO₂/largely crystalline HfO₂ with an oxide layer of Dy, at 3.6×10¹⁴ cations/cm²", "family": "thinner and thicker dipole layers between amorphous silica and largely crystalline hafnia", "design": {"dopant": "Dy", "codopant": null, "share": 50, "cations": 4}, "added_cations_1e14_per_cm2": {"Dy": 3.63}, "method": "Learned potentials made this structure. NEP89 quenched the two films, and PET-MAD relaxed them, and then, with every mass set to 25 u, melted the middle of the stack at 5000 K, held it at 3200 K for 4.5 ps, cooled it to 1400 K in 9 ps and then to 100 K, and relaxed it. r²SCAN in our DFT code at 500 eV (PAW, Γ point, dipole correction) then relaxed it for up to 12 steps, towards 0.12 eV/Å. Atoms tagged 0 stayed where the potentials put them, and those tagged 2 moved as one body. The undoped stacks' and crystalline oxides' values were calculated beforehand in our DFT code, with the same PAW files. A threshold shift is the vacuum step of a blank, which is the same stack with a layer of HfO₂, less this stack's. The learned potential is poor for open 4f shells, so it melted Y in place of Dy, and only the DFT relaxation tells the two apart. There Dy is trivalent, with its 4f electrons held in the core, so their levels are left out of the gap. The blank's layer has as many cations as this one. What HSE06 adds to the blank is taken from a blank with eight. No cell was tested for whether bonds still join the silica to the hafnia.", "check_against_measurements": "At this dose the method failed its check. With La, Al and Y, mean shifts from the blank were 0.165 V off, where predicting no shift gives 0.166, though the three came out in the measured order. From the stack with no layer, which wasn't the check's zero, they were 0.05 V off. The measured values were interpolated or scaled from other doses, and the other elements and quantities are unchecked at this one. Measured with Dy alone, in other stacks: about −0.25 V from a 1 nm cap, of which an unknown share reached the interface (Van Elshocht et al., Journal of Vacuum Science and Technology B 27, 209, 2009).", "limits": "There is no silicon channel, gate metal or fixed charge, and the layer was put at the interface by hand. The potentials have no explicit long-range electrostatics. PET-MAD's energies favour large dipoles more than r²SCAN's do, so it probably exaggerates differences between layers. The slab's free faces can set its gap. The melt's height is fixed by an assumed volume for each oxide, which the added thickness mostly repeats.", "note": "This is one small glass. Its step scatters from glass to glass by 0.6 to 1.2 V, depending on the layer, so only the mean of many is a prediction. A state's shares are as our DFT code divides it among the atoms, and another division would give other shares.", "caution": "Some of these results are doubtful; see the notes after them.", "zero_of_the_shifts": "The blank only adds HfO₂ to HfO₂, which should shift nothing, yet its vacuum step lies 0.21 ± 0.05 V from that of the stack with no layer, for an unknown cause. So the zero of these shifts is unsure by about that much, and those from the blank were mostly more negative than the measured ones. This layer's mean shift is negative from the blank and positive from the stack with no layer, so the calculation doesn't show which way it moves a threshold.", "threshold_shift_of_all_cells_V": {"mean": -0.096, "standard_error": 0.072, "cells": 127, "mean_from_the_stack_with_no_layer": 0.116}, "r2SCAN": {"vacuum_step_hafnia_less_silica_eV": -2.19, "slab_gap_eV": 4.018, "highest_filled_state_shares": {"O": 0.95, "Si": 0.03, "Hf": 0.0, "Dy": 0.01}, "lowest_empty_state_shares": {"O": 0.42, "Si": 0.01, "Hf": 0.56, "Dy": 0.01}, "threshold_shift_V": 0.648, "largest_force_left_eV_per_angstrom": 0.102, "dopants": {"Dy": {"effective_coordination_number": 5.16, "oxygen_bond_angstrom": 2.258, "share_of_its_oxygens_on_Si": 0.65, "share_of_its_oxygens_on_Hf": 0.65}}, "Si_O_Si_bridges": 39, "oxygens_on_one_Si": 19, "O_O_bonds": 0}, "structure_from_the_learned_potentials": {"cell_angstrom": [10.5, 10.5, 28.0], "elements": "O Si Si Si O O O Si O O O O O O O Si O O Si Si O O Si O O Si O O Si O Si O Si O Si O O O Si O O O O O Si Si O O O Si O O O O Si O O Si O O O O O Si O Si O Si Si Si O O O O O Hf O Hf O O Hf Hf Hf Hf Hf O O O Hf O O O O Hf O Hf O O O O O O O O O O O O O Hf O Hf Hf O Hf Hf O O O O Hf Hf O O O Hf O O Hf O Hf Hf Hf O O O Hf O O O O Hf O O O O Dy Dy O O Dy Dy O O", "tags": "1110101001101010110001001000111010000111111011110110101010000101001110101111211111112121212222212212122212221221222111112111222111222211221221211111111111", "positions_angstrom": [[1.554, 3.938, 14.313], [6.269, 10.027, 10.203], [0.069, 8.691, 12.115], [6.634, 8.382, 7.52], [4.456, 2.065, 15.341], [3.826, 2.789, 8.835], [7.168, 9.479, 11.502], [9.465, 2.589, 8.287], [0.504, 2.255, 7.824], [8.831, 5.206, 18.646], [0.058, 5.498, 10.315], [0.215, 10.23, 7.781], [7.631, 8.741, 16.614], [9.564, 5.928, 6.1], [6.804, 1.072, 9.961], [0.152, 10.073, 6.146], [2.558, 4.626, 10.312], [7.392, 3.568, 10.99], [8.408, 1.641, 5.851], [4.251, 2.934, 7.295], [5.741, 6.997, 7.521], [3.03, 10.134, 14.857], [5.97, 5.375, 7.442], [7.142, 5.053, 6.379], [6.727, 5.603, 12.277], [5.689, 0.572, 6.113], [8.088, 7.968, 6.976], [10.138, 7.206, 8.41], [7.84, 2.051, 10.725], [1.516, 9.338, 12.397], [6.792, 5.016, 10.507], [8.391, 1.663, 7.485], [3.856, 3.603, 10.276], [6.766, 9.087, 8.962], [2.854, 0.858, 6.158], [1.548, 0.157, 5.486], [4.211, 0.313, 5.443], [1.362, 0.804, 9.973], [9.58, 6.713, 9.876], [6.176, 4.057, 14.577], [5.02, 4.724, 10.796], [0.04, 10.135, 16.672], [9.882, 5.273, 13.902], [4.683, 4.481, 6.996], [0.68, 6.314, 13.722], [7.011, 8.655, 15.129], [7.485, 7.104, 14.702], [9.207, 2.211, 9.848], [3.076, 2.492, 6.233], [5.637, 3.144, 15.862], [8.067, 6.17, 10.175], [6.43, 4.784, 8.878], [4.723, 10.018, 10.544], [9.149, 4.119, 7.891], [1.046, 2.8, 13.24], [2.651, 0.53, 7.769], [10.004, 8.028, 10.782], [9.586, 7.378, 6.877], [9.504, 0.503, 5.452], [8.792, 3.213, 5.452], [6.974, 1.133, 5.262], [3.779, 2.546, 11.46], [6.045, 9.573, 6.607], [3.305, 0.994, 15.715], [5.433, 1.809, 7.149], [8.686, 4.574, 6.397], [7.553, 9.817, 14.11], [7.995, 10.284, 12.608], [1.228, 4.86, 11.171], [1.196, 0.878, 8.402], [7.996, 1.368, 12.229], [10.424, 8.464, 5.98], [8.435, 2.427, 19.118], [1.602, 5.874, 12.436], [1.378, 2.596, 18.976], [8.461, 6.38, 17.191], [10.21, 1.175, 20.923], [1.074, 1.097, 17.518], [4.805, 7.79, 19.002], [8.14, 10.276, 18.637], [3.641, 8.058, 14.656], [9.953, 3.66, 18.669], [1.494, 6.668, 17.215], [6.753, 8.686, 18.529], [6.71, 4.954, 22.311], [10.057, 2.437, 17.004], [4.961, 8.906, 22.676], [10.141, 7.509, 16.997], [4.961, 7.538, 21.206], [0.592, 4.825, 17.11], [3.206, 3.704, 20.726], [6.71, 6.422, 20.917], [10.213, 3.703, 20.729], [10.209, 4.952, 22.314], [3.208, 1.174, 20.92], [6.803, 1.372, 18.463], [4.957, 3.657, 22.676], [1.462, 8.903, 22.677], [1.868, 1.436, 13.075], [10.209, 6.422, 20.921], [1.431, 10.153, 18.874], [1.462, 3.656, 22.688], [1.459, 0.845, 22.738], [8.46, 0.849, 22.737], [3.18, 8.022, 16.964], [8.456, 6.101, 22.735], [6.717, 3.701, 20.728], [4.961, 0.847, 22.73], [5.414, 8.761, 15.221], [4.96, 2.288, 21.205], [6.717, 8.951, 20.722], [10.107, 9.031, 18.474], [1.459, 7.537, 21.203], [1.459, 6.099, 22.735], [8.46, 7.54, 21.203], [10.355, 3.771, 15.499], [5.098, 2.296, 19.124], [8.532, 4.758, 15.894], [3.235, 0.665, 17.349], [1.282, 7.649, 18.964], [10.21, 10.2, 22.309], [3.437, 9.362, 18.601], [4.034, 7.372, 12.93], [3.012, 5.544, 18.078], [3.212, 6.423, 20.921], [6.712, 10.203, 22.307], [10.212, 8.952, 20.721], [10.192, 2.252, 14.075], [4.644, 6.286, 17.197], [8.54, 7.746, 19.04], [1.459, 2.29, 21.212], [8.462, 2.292, 21.21], [3.209, 10.199, 22.307], [8.465, 3.657, 22.687], [1.812, 1.694, 15.718], [6.54, 6.665, 17.599], [3.209, 4.952, 22.312], [6.713, 1.174, 20.918], [5.393, 10.207, 18.405], [4.962, 6.1, 22.738], [8.463, 8.906, 22.679], [7.76, 5.333, 13.984], [3.209, 8.951, 20.72], [4.352, 6.231, 15.255], [0.707, 3.476, 11.822], [6.69, 2.208, 16.656], [3.42, 3.447, 18.521], [0.683, 0.091, 14.309], [9.61, 9.949, 12.617], [10.325, 7.649, 13.35], [2.942, 0.482, 11.293], [4.55, 5.356, 12.975], [1.619, 6.802, 14.995], [4.931, 4.178, 16.936]]}, "structure_after_r2SCAN": {"cell_angstrom": [10.5, 10.5, 28.0], "elements": "O Si Si Si O O O Si O O O O O O O Si O O Si Si O O Si O O Si O O Si O Si O Si O Si O O O Si O O O O O Si Si O O O Si O O O O Si O O Si O O O O O Si O Si O Si Si Si O O O O O Hf O Hf O O Hf Hf Hf Hf Hf O O O Hf O O O O Hf O Hf O O O O O O O O O O O O O Hf O Hf Hf O Hf Hf O O O O Hf Hf O O O Hf O O Hf O Hf Hf Hf O O O Hf O O O O Hf O O O O Dy Dy O O Dy Dy O O", "tags": "1110101001101010110001001000111010000111111011110110101010000101001110101111211111112121212222212212122212221221222111112111222111222211221221211111111111", "positions_angstrom": [[1.734, 3.86, 14.157], [6.341, 10.025, 10.208], [0.221, 8.699, 11.968], [6.634, 8.382, 7.52], [4.656, 1.87, 15.148], [3.826, 2.789, 8.835], [7.289, 9.472, 11.458], [9.465, 2.589, 8.287], [0.504, 2.255, 7.824], [8.936, 4.978, 18.417], [-0.009, 5.379, 10.235], [0.215, 10.23, 7.781], [7.828, 8.568, 16.433], [9.564, 5.928, 6.1], [6.838, 1.081, 9.965], [0.152, 10.073, 6.146], [2.543, 4.679, 10.12], [7.393, 3.575, 11.0], [8.408, 1.641, 5.851], [4.251, 2.934, 7.295], [5.741, 6.997, 7.521], [3.177, 9.969, 14.641], [5.97, 5.375, 7.442], [7.142, 5.053, 6.379], [6.712, 5.594, 12.2], [5.689, 0.572, 6.113], [8.088, 7.968, 6.976], [10.138, 7.206, 8.41], [7.87, 2.063, 10.722], [1.676, 9.34, 12.156], [6.782, 5.031, 10.488], [8.391, 1.663, 7.485], [3.843, 3.682, 10.213], [6.766, 9.087, 8.962], [2.854, 0.858, 6.158], [1.548, 0.157, 5.486], [4.211, 0.313, 5.443], [1.348, 0.826, 9.968], [9.574, 6.649, 9.835], [6.329, 3.875, 14.37], [5.015, 4.765, 10.72], [0.199, 9.992, 16.44], [10.019, 5.302, 13.75], [4.683, 4.481, 6.996], [0.798, 6.35, 13.582], [7.243, 8.518, 14.933], [7.708, 6.975, 14.512], [9.231, 2.23, 9.852], [3.076, 2.492, 6.233], [5.844, 2.946, 15.647], [8.05, 6.178, 10.14], [6.43, 4.784, 8.878], [4.812, 10.013, 10.597], [9.149, 4.119, 7.891], [1.243, 2.727, 13.08], [2.651, 0.53, 7.769], [10.041, 7.905, 10.782], [9.586, 7.378, 6.877], [9.504, 0.503, 5.452], [8.792, 3.213, 5.452], [6.974, 1.133, 5.262], [3.741, 2.716, 11.483], [6.045, 9.573, 6.607], [3.492, 0.81, 15.51], [5.433, 1.809, 7.149], [8.686, 4.574, 6.397], [7.859, 9.729, 14.024], [8.165, 10.279, 12.518], [1.244, 4.839, 11.037], [1.196, 0.878, 8.402], [8.066, 1.374, 12.218], [10.424, 8.464, 5.98], [8.63, 2.196, 18.877], [1.627, 5.882, 12.26], [1.558, 2.395, 18.754], [8.657, 6.195, 16.97], [10.404, 0.944, 20.678], [1.255, 0.924, 17.296], [4.991, 7.554, 18.779], [8.358, 10.053, 18.44], [3.845, 7.927, 14.466], [10.108, 3.476, 18.442], [1.694, 6.494, 17.011], [6.931, 8.461, 18.312], [6.904, 4.723, 22.066], [10.257, 2.293, 16.764], [5.155, 8.675, 22.431], [10.335, 7.341, 16.81], [5.156, 7.307, 20.96], [0.715, 4.696, 16.926], [3.4, 3.472, 20.481], [6.904, 6.19, 20.672], [10.407, 3.472, 20.484], [10.404, 4.721, 22.069], [3.402, 0.943, 20.675], [6.991, 1.152, 18.228], [5.151, 3.425, 22.431], [1.657, 8.671, 22.432], [2.061, 1.363, 12.975], [10.403, 6.191, 20.676], [1.599, 9.964, 18.644], [1.656, 3.424, 22.443], [1.653, 0.614, 22.493], [8.654, 0.618, 22.492], [3.391, 7.835, 16.748], [8.65, 5.869, 22.49], [6.911, 3.47, 20.483], [5.155, 0.616, 22.485], [5.643, 8.637, 14.93], [5.154, 2.057, 20.96], [6.911, 8.72, 20.477], [10.248, 8.875, 18.235], [1.653, 7.306, 20.958], [1.653, 5.868, 22.49], [8.655, 7.308, 20.958], [10.495, 3.672, 15.297], [5.298, 2.082, 18.878], [8.648, 4.575, 15.663], [3.417, 0.442, 17.136], [1.532, 7.467, 18.753], [10.404, 9.968, 22.064], [3.595, 9.142, 18.374], [4.063, 7.166, 12.764], [3.183, 5.31, 17.835], [3.406, 6.192, 20.676], [6.906, 9.971, 22.062], [10.406, 8.72, 20.476], [10.38, 2.163, 13.897], [4.842, 6.056, 16.992], [8.728, 7.525, 18.81], [1.653, 2.059, 20.967], [8.656, 2.061, 20.965], [3.403, 9.968, 22.062], [8.659, 3.426, 22.442], [2.026, 1.558, 15.544], [6.734, 6.482, 17.345], [3.403, 4.72, 22.067], [6.908, 0.942, 20.673], [5.588, 9.984, 18.184], [5.156, 5.868, 22.493], [8.657, 8.674, 22.434], [7.882, 5.203, 13.774], [3.403, 8.72, 20.476], [4.567, 6.08, 15.064], [0.833, 3.42, 11.693], [6.903, 2.003, 16.429], [3.595, 3.212, 18.27], [0.83, -0.014, 14.134], [9.783, 9.996, 12.4], [10.563, 7.789, 13.341], [3.028, 0.535, 11.166], [4.566, 5.135, 12.909], [1.808, 6.678, 14.839], [5.145, 3.974, 16.732]]}, "notes_on_the_results": {"known_limit": "Where our DFT code holds a lanthanide's 4f shell in the core, it uses pslibrary's PAW files with an added f projector. That projector was set by agreement with VASP, so a repeat in VASP isn't wholly independent. "}, "run_times": ["melt and quench of 2 cells with the learned potential PET-MAD, 64 runs (154 atoms): 2,453 to 8,651 s each on 4 vCPUs (AMD EPYC, Intel Xeon).", "r²SCAN relaxation in our DFT code, 128 runs (154 atoms): 119 to 1,497 s each on 16 vCPUs (AMD EPYC, Intel Xeon).", "HSE06 single point in our DFT code, 4 runs (154 atoms): 420 to 805 s each on 16 vCPUs (AMD EPYC, Intel Xeon)."]}